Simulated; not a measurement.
{"formula": "EuZnPH", "space_group": "P6_3mc", "property": "orbital make-up of the electronic states", "method": {"name": "r²SCAN, with Löwdin's projections of the states", "program": "our DFT code", "known_error": "In our tests on 61 crystals, our DFT code and VASP agreed within 0.05 eV on a centre and 1 point on a share nine times in ten, but another choice of orbitals often changes a share by 10 to 60% of itself, and typically moves a centre by 0.1 eV, or by 0.3 for an early metal's d and 0.7 for a metal's p."}, "notes": ["Our DFT code projects the states on free atoms' orbitals, made orthogonal by Löwdin's method, and our own script averages over energy, so counts and shares are approximate.", "A shell's centre is the mean energy of the middle 80% of its filled states, over all its element's atoms, and its marks are the means around their 10% and 90% points. Its count includes its share of the bonds, so a formally empty shell has one too.", "In our tests against measurement (in arXiv:1505.05245 and arXiv:2007.11150), r²SCAN put the d states of Zn and Cd 1.6 to 3.2 eV too high.", "Energies are from the Fermi level, and states are counted down to −12 eV, or −17 for Eu 5d, Zn 3d and P 3p. A shell may have gaps between its marks, so its centre is a mean and needn't be a level. Weight in a distant band can pull a mark far out, and the centre too.", "Densities of states are of both spins, and are converged to about 5%, except beside narrow peaks and in dips. Those at the Fermi level are averaged over about 0.1 eV, so beside a steep edge they take in its tail.", "The rest of the states lies in shells that aren't named, such as most elements' outer s, or in no orbital, as between the atoms. Most metals' empty p shells aren't projected on, so their neighbours' counts and shares take in part of that weight.", "The d shell of Eu is wide enough to take in part of the neighbours' states, so its weight in the filled states and at the Fermi level can be too high.", "These states are calculated without spin–orbit coupling, which would split Eu 4f.", "The remaining notes are on the crystal's structure and ground state.", "r²SCAN can make the volume of a compound of divalent Eu 5% too small.", "r²SCAN can choose the wrong magnetic order in a metal."], "caution": "The crystal's structure or ground state is in some doubt; see the notes after the results.", "structure": {"cell": {"a": 4.064, "c": 9.766}, "sites": [["Eu", "2b", "1/3", "2/3", 0], ["Zn", "2a", 0, 0, 0.2481], ["P", "2b", "1/3", "2/3", 0.3107], ["H", "2a", 0, 0, 0.0739]], "relaxed_in": "r²SCAN", "starting_structure": "a guess, made by putting other elements into another crystal's structure, and relaxing or resizing it with learned potentials"}, "values": {"filled_shells": {"Eu 5d": {"electrons_per_atom": 1.7, "centre_eV": null, "lower_mark_eV": null, "upper_mark_eV": -1.5}, "Eu 4f": {"electrons_per_atom": 6.9, "centre_eV": -0.29, "lower_mark_eV": -0.4, "upper_mark_eV": -0.2}, "Zn 3d": {"electrons_per_atom": 9.9, "centre_eV": -8.09, "lower_mark_eV": -8.4, "upper_mark_eV": -7.5}, "P 3p": {"electrons_per_atom": 4.2, "centre_eV": -3.3, "lower_mark_eV": -6.3, "upper_mark_eV": -2.2}, "H 1s": {"electrons_per_atom": 1.3, "centre_eV": -5.36, "lower_mark_eV": -8.3, "upper_mark_eV": -2.7}}, "states_at_the_fermi_level_per_eV_per_atom": 0.2, "mean_states_per_eV_per_atom_in_ranges_from_the_fermi_level": {"−1.5 to 0 eV": 1.17, "−0.3 to 0 eV": 3.33, "0 to 0.3 eV": 0.094, "0 to 1.5 eV": 0.22}, "shares_at_the_fermi_level_percent": {"Eu 4f": 80, "Eu 5d": 12, "P 3p": 5, "H 1s": 1, "the rest": 2}, "states_at_the_fermi_level_per_eV_per_atom_of_its_element": {"Eu 5d": 0.098, "Eu 4f": 0.64, "Zn 3d": 0.002, "P 3p": 0.036, "H 1s": 0.007}}, "ground_state": {"method": "r²SCAN", "program": "our DFT code", "energy_above_hull_meV_per_atom": 0, "magnetic_order": "ferromagnetic"}, "notes_on_the_results": {"notes": ["Part of Eu 5d lies far down, among the s bands, which pull its lower mark down to −10.4 eV, and can pull its centre too, which comes out at −4.50 eV, so neither is given as a value.", "Within 1.5 eV of the Fermi level the density of states, per eV and atom and averaged over about 0.1 eV, is highest (6.47) at −0.30 eV. It stays above half of that from −0.42 to −0.18 eV. Unaveraged, it is under 0.002, as in a gap or a very light band, from about −1.48 to −0.63 eV.", "The remaining notes are on the crystal's structure and ground state.", "r²SCAN puts europium's filled 4f states too high, which often closes a gap, and then makes its magnetic order unreliable. In that functional the crystal's electrons nearly fill whole bands, so the real one may well be a semiconductor."]}, "run_times": {"this_property": ["Our DFT code, r²SCAN single point with density of states (8 atoms, 400 k-points, 2,527-point k-mesh for the density of states, spin-polarised): 48 s on 16 vCPUs (Intel Xeon)."]}}